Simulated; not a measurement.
{"formula": "CrPd3Au4", "space_group": "Immm", "property": "electric field gradients and quadrupole couplings", "method": {"name": "r²SCAN", "program": "our DFT code", "known_error": "These runs use our DFT code's usual PAW data, as the ground state did."}, "notes": ["The gradients are for atoms at rest. Vzz is the tensor's principal value of largest size. A coupling is the size of eQVzz/h, for the isotope's tabulated quadrupole moment Q (Stone, IAEA, INDC(NDS)-0833, 2021). A site's number counts its element's sites in the structure's order.", "Spin–orbit coupling is left out, which can move the gradients at and beside Au. In our tests it moved some heavy elements' by next to nothing, and Bi's in Bi₂Se₃ by over half.", "The gradients are those of the magnetic state, whose order, uneven filling of the orbitals or slight distortion can give a site a gradient or an asymmetry that the structure's symmetry forbids. Where it makes a site's atoms differ, the largest is given. An NQR line leaves out the hyperfine field of that order, which would split it.", "The remaining notes are on the crystal's structure and ground state.", "r²SCAN puts the magnetic metals Cr, Fe and Co too low in energy beside many of their compounds, so one that has been made can seem unstable, most of all where that element is among its competing phases.", "r²SCAN can give a metal moments that are too large, or that the real one lacks, and can choose the wrong order."], "caution": "Some of these results are doubtful; see the notes after them.", "values": {"sites": {"Cr": {"Vzz_1e21_V_per_m2": null}, "Pd1": {"Vzz_1e21_V_per_m2": -5.83, "asymmetry": 0.22, "isotope": "105Pd", "quadrupole_coupling_size_MHz": 93.0, "highest_NQR_line_MHz": 27.6}, "Pd2": {"Vzz_1e21_V_per_m2": -2.49, "asymmetry": 0.53, "isotope": "105Pd", "quadrupole_coupling_size_MHz": 39.7, "highest_NQR_line_MHz": 11.3}, "Au1": {"Vzz_1e21_V_per_m2": 0.9, "asymmetry": 0.66, "Vzz_axis": "along c", "isotope": "197Au", "quadrupole_coupling_size_MHz": 11.9, "highest_NQR_line_MHz": 6.34}, "Au2": {"Vzz_1e21_V_per_m2": -6.47, "asymmetry": 0.29, "Vzz_axis": "along a", "isotope": "197Au", "quadrupole_coupling_size_MHz": 85.5, "highest_NQR_line_MHz": 43.4}}}, "structure": {"cell": {"a": 3.961, "b": 4.026, "c": 16.22}, "sites": [["Cr", "2a", 0, 0, 0], ["Pd", "2c", 0.5, 0.5, 0], ["Pd", "4j", 0.5, 0, 0.1209], ["Au", "4i", 0, 0, 0.2513], ["Au", "4j", 0.5, 0, 0.3802]], "relaxed_in": "r²SCAN", "starting_structure": "a guess, made by putting other elements into another crystal's structure, and relaxing or resizing it with learned potentials"}, "ground_state": {"method": "r²SCAN", "program": "our DFT code", "energy_above_hull_meV_per_atom": 3, "magnetic_order": "antiferromagnetic"}, "notes_on_the_results": {"notes": ["In 10²¹ V/m², Vzz comes out as −0.36 (asymmetry 0.25) at Cr. That isn't given as a value, since it changes much with the k-points.", "At Au1, a coarser mesh of k-points changes the gradient by 19%.", "By Löwdin's projections in our DFT code, Au1's d orbitals hold 9.76 electrons, and dxy + dx²−y² − (dxz + dyz)/2 − dz² is 0.00, with z along the axis of Vzz; Au2's d orbitals hold 9.72 electrons, and dxy + dx²−y² − (dxz + dyz)/2 − dz² is −0.01, with z along the axis of Vzz. These counts move charge from anions to cations, so they compare only between sites with like neighbours, and to about 0.03 electron. A positive imbalance makes Vzz more positive, but uneven p orbitals, which aren't counted, often outweigh it.", "The gradient at Pd1 and Pd2 is what is left of large parts that cancel. In our repeats of gradients over 0.3 × 10²¹ V/m² that passed our other checks, our DFT code's and VASP's sizes differed by over a quarter at 3 of 36 sites of Pd.", "The gradient at Au1 and Au2 is less sure than the known error says. Those of linear gold(I) were 11 to 38% too small, and those of square-planar gold(III) up to 1.9 mm/s off, most of all where the measured one is near zero.", "At Pd1 and Pd2, a coarser mesh of k-points may change the gradient by up to a quarter, or by 0.04 × 10²¹ V/m² where it is small."]}, "run_times": {"this_property": ["Our DFT code, r²SCAN single point with electric field gradients (16 atoms, 756 k-points, spin-polarised): 5.2 min on 16 vCPUs (Intel Xeon).", "Our DFT code, r²SCAN single point with electric field gradients on a coarser k-mesh as a check (16 atoms, 324 k-points, spin-polarised): 3.7 min on 16 vCPUs (Intel Xeon).", "Our DFT code, r²SCAN single point (16 atoms, 324 k-points, spin-polarised): 2.2 min on 16 vCPUs (AMD EPYC).", "Together these used 2.9 vCPU-hours."]}}